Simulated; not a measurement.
{"formula": "Ba3Cr2O8", "space_group": "C2", "property": "a calculation that gave no result", "of": {"calculation": "a slab", "settings": {"faces": 3, "most_electrons": 3000, "hybrid_electrons": 1200, "states": true, "thickness": 12, "hybrid": true}, "face": "(2 0 -1)", "cut": "2 of 3"}, "method": {"name": "a slab, for the crystal as relaxed in r²SCAN+U (U = 1 eV on Cr)", "program": "dft"}, "notes": ["The remaining notes are on the crystal's structure and ground state.", "r²SCAN+U can choose the wrong magnetic order, or give one to a crystal that really has none.", "With a U, an order of the d orbitals can distort a crystal far more than it really does."], "structure": {"cell": {"a": 9.951, "b": 5.753, "c": 7.852, "beta": 114.84}, "sites": [["Ba", "2a", 0, 0, 0], ["Ba", "4c", 0.2057, 0.9774, 0.6177], ["Cr", "4c", 0.0932, 0.4773, 0.7795], ["O", "4c", 0.0115, 0.7212, 0.2986], ["O", "4c", 0.0169, 0.2391, 0.3078], ["O", "4c", 0.1706, 0.4458, 0.0142], ["O", "4c", 0.2263, 0.4838, 0.6964]], "relaxed_in": "r²SCAN+U (U = 1 eV on Cr)", "starting_structure": "a measured one from the Crystallography Open Database"}, "ground_state": {"method": "r²SCAN+U", "program": "dft", "energy_above_hull_meV_per_atom": 0, "magnetic_order": "ferromagnetic"}, "notes_on_the_results": {"notes": ["The slab of (2 0 -1) gave no values. A run needed more time or memory than it was given.", "The remaining notes are on the crystal's structure and ground state.", "The crystal's relaxation began in space group R-3m with 13 atoms in the primitive cell, and didn't keep that symmetry.", "In our tests on oxides of tetravalent or pentavalent Cr, so narrow a gap in r²SCAN with a U was typically a quarter of HSE06's. So it may be several times too narrow, though the only one that we could set against measurement was too wide."]}, "run_times": {"this_calculation": ["The learned potential PET-OMat, first guess at the structure, which DFT may not use (13 atoms): 11 s on 4 vCPUs (AMD EPYC).", "The learned potential PET-OMat, screening and relaxations of candidate slabs, 3 runs (at most 96 atoms): from 2.6 min (1 face) to 5.1 min (12 faces) on 16 vCPUs (AMD EPYC), summing to 10 min.", "r²SCAN+U relaxation in a fixed cell, 16 runs (spin-polarised): from 46 s (13 atoms, 140 k-points, 6 steps) to 17 min (78 atoms, 21 k-points, cell with vacuum, 8 steps) on 16 vCPUs (AMD EPYC), summing to 99 min.", "r²SCAN+U single point, 18 runs (spin-polarised): from 15 s (13 atoms, 5×5×5 k-mesh) to 27 min (130 atoms, 12 k-points, cell with vacuum) on 16 vCPUs, summing to 70 min.", "r²SCAN+U single point, 5 runs (spin-polarised, cell with vacuum): from 5.8 min to 14 min (both of those: 65 atoms, 70 k-points) on 32 vCPUs (AMD EPYC), summing to 46 min.", "r²SCAN+U single point with band energies (39 atoms, 25 k-points, bands at 38 k-points, spin-polarised, cell with vacuum): 3.5 min on 16 vCPUs (AMD EPYC).", "r²SCAN+U single point with band energies, 2 runs (13 atoms, bands at 1 k-point, spin-polarised): 20 s (45 k-points) and 39 s (100 k-points) on 4 vCPUs (AMD EPYC).", "r²SCAN+U single point with band energies, 2 runs (65 atoms, 70 k-points, bands at 29 k-points, spin-polarised, cell with vacuum): 7.0 to 7.2 min each on 32 vCPUs (AMD EPYC).", "HSE06 single point with band energies (13 atoms, 45 k-points, bands at 3 k-points, spin-polarised): 68 s on 16 vCPUs (AMD EPYC).", "HSE06 single point, 3 runs (spin-polarised, cell with vacuum): from 34 min (26 atoms, 9 k-points) to 2.2 h (39 atoms, 12 k-points) on 16 vCPUs (AMD EPYC), summing to 4.6 h.", "r²SCAN+U single point, unfinished (130 atoms, 35 k-points, spin-polarised, cell with vacuum): 18 min on 32 vCPUs (AMD EPYC).", "r²SCAN+U single point, with its SCF unconverged, 2 runs (130 atoms, 12 k-points, spin-polarised, cell with vacuum): 72 min to 2.4 h each on 32 vCPUs (AMD EPYC).", "r²SCAN+U single point, out of memory (130 atoms, 12 k-points, spin-polarised, cell with vacuum): 20 s on 32 vCPUs (AMD EPYC).", "Together these used 281 vCPU-hours."]}}